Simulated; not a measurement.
{"fragment": "SiI", "formula": "SiI", "face": "Mo(110)", "about": "Part of a network of reactions for the thermal atomic layer deposition of Mo on itself. The slab was cut from the crystal at rev-vdW-DF2's lattice (a = 3.149 Å), and is 6.7 Å thick, with its lowest 50% of atoms held. In rev-vdW-DF2's tests of this slab with Cl, CO and an adatom, a finer k-mesh than the energies' moved an energy of adsorption by up to 0.03 eV (1.5%), a wider cell (where the site was the same) by 0.02 eV (0.8%), and more held layers by 0.02 eV (0.9%), where the percentages are of those energies' mean size. ", "method": "Plane-wave PAW DFT. rev-vdW-DF2 made the structures and vibrations, from starts that learned potentials proposed, and r²SCAN+rVV10, optB88-vdW and RPBE are single points on those structures. optB88-vdW is close kin to rev-vdW-DF2, so their agreement shows little, and RPBE has no dispersion, so it binds large fragments too weakly. A star marks what is adsorbed. Each fragment is alone in its cell on a clean face, where a film that grows is crowded and rough. Energies are electronic, with no zero-point energy unless they say so. The slab is Mo64, with its lowest 32 atoms held, in a cell of 1.12 nm² by 25 Å, with a dipole correction. Its k-mesh is 2×2 shifted for structures and 3×3 for energies, which are extrapolated from a Gaussian smearing of 0.2 eV. Each energy had a search for lower electronic states. rev-vdW-DF2's also tested for a magnet, and the other methods have spin only where it found one. Free molecules and solids were relaxed in rev-vdW-DF2 too, in cells and meshes of their own, and each method has one cutoff for them and the slab. Atoms count as bonded within 1.22 times the sum of their covalent radii plus 0.1 Å, and hollows of different stacking aren't told apart. Wavenumbers are with the slab held still, so by the reduced mass the stretch of a bond to one of its atoms is too low, by up to about half where that atom is much the lighter.", "search": "The learned potential PET-MAD relaxed 40 starts, which were made by docking it at random sites. It then tried 16 changes to the lowest. Another learned potential relaxed 48 more starts. DFT relaxed 1 of the proposed structures.", "known_errors": ["Against 9 binding energies of H, O and small molecules on Ru, Rh and Ir, derived from measurements, the mean absolute error was 0.33 eV (29% of the mean size) in rev-vdW-DF2, 0.49 (43%) in r²SCAN+rVV10, 0.33 (29%) in optB88-vdW and 0.29 (25%) in RPBE. In rev-vdW-DF2, all of them were too strong. RPBE's error is mostly that of NH₃ and two alkanes, which it binds too weakly or not at all. In rev-vdW-DF2, 7 differences between them of over 0.2 eV (0.61 on average) were 25% off, and 100% had the right sign. So rev-vdW-DF2 missed our pass mark (0.2 eV and 25%, with differences under 50% off and 85% right in sign). Trends between faces are barely tested. No measured case had a halogen, a precursor or a large ligand, or was on Mo or a compound.", "A random 75 early fragments were searched again, about three times as hard and from another seed. In rev-vdW-DF2 that found a state over 0.1 eV lower (3% of a mean formation energy) in 6 of them, by at most 0.8 eV. The larger ones among them had had about 50 to 65 starts on PET-MAD, where later ones have 112."], "first_starts_that_became_something_else_on_PET-MAD": {"I* + Si*": 30}, "formation_energy_eV": {"reaction": "SiH4(g) + HI(g) → SiI* + 2.5 H2(g)", "rev-vdW-DF2": -2.52, "r²SCAN+rVV10": -2.68, "optB88-vdW": -2.45, "RPBE": -2.08, "range": "0.60 eV, 25% of their mean size (0.23 eV without RPBE)", "signs": "agree"}, "in_rev-vdW-DF2": {"bonded": "Si to 4 Mo", "bonds_to_the_slab_Å": {"Si1–Mo(s)": [2.46, 2.46, 2.79, 2.79]}, "own_bonds_Å": {"Si1–I2": 2.47}, "bader_charge_e": -0.38, "bader_charges_e": {"Si1": 0.09, "I2": -0.46}, "work_function_eV": {"clean": 4.84, "with_it": 5.06}, "d_band_centre_of_the_bonded_atoms_when_clean_eV": -0.21, "largest_move_of_a_slab_atom_Å": 0.09, "wavenumbers_cm-1": "19 23 107 145 240 450", "structure_Å": "Si1 0.00 0.00 1.81; I2 0.00 0.00 4.27; Mo(s) -0.95 -1.35 -0.01; Mo(s) -1.80 1.27 0.09; Mo(s) 1.80 -1.27 0.09; Mo(s) 0.96 1.35 -0.01"}, "run_times": ["a search for a fragment's poses with the learned potential PET-MAD (66 atoms): 95 s on 16 vCPUs (Intel Xeon).", "relaxations with a learned potential, and not DFT (66 atoms): 6 s on one shared H100.", "rev-vdW-DF2 relaxation of a slab, 2 runs (64 to 66 atoms): 29 to 70 s each on 16 vCPUs (AMD EPYC, Intel Xeon).", "rev-vdW-DF2 single point on a slab, with a search for lower electronic states, 3 runs (64 to 66 atoms): 20 to 281 s each on 16 vCPUs (AMD EPYC).", "r²SCAN+rVV10 single point on a slab, with a search for lower electronic states, 2 runs (64 to 66 atoms): 133 to 166 s each on 16 vCPUs (AMD EPYC).", "optB88-vdW single point on a slab, with a search for lower electronic states, 2 runs (64 to 66 atoms): 41 to 44 s each on 16 vCPUs (AMD EPYC).", "RPBE single point on a slab, with a search for lower electronic states, 2 runs (64 to 66 atoms): 45 to 57 s each on 16 vCPUs (AMD EPYC).", "rev-vdW-DF2 force constants of an adsorbate by finite differences in the DFT code (66 atoms): 224 s on 16 vCPUs (Intel Xeon)."]}